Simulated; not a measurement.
{"step": "SiH2I* → SiH2* + I*", "face": "ScSi(010)", "about": "Part of a network of reactions for the thermal atomic layer deposition of ScSi on itself. The slab was cut from the crystal at rev-vdW-DF2's lattice (a = 3.975, b = 9.870, c = 3.658 Å), and is 7.6 Å thick, with its lowest 50% of atoms held and Sc and Si outermost. In rev-vdW-DF2 it had the lowest surface energy of 26 endings of 9 low-index faces that aren't polar, each in its smallest cell, at chemical potentials midway between those of the film's equilibria with its two neighbouring solids. In rev-vdW-DF2's tests of this slab with Cl, CO and an adatom, a finer k-mesh than the energies' moved an energy of adsorption by up to 0.01 eV (0.6%), a wider cell (where the site was the same) by 0.007 eV (0.3%), and more held layers by 0.02 eV (1.1%), where the percentages are of those energies' mean size. Its low work function can bring the program's warning of density in the vacuum, but 7.5 Å more vacuum moved the energies of HN(CH₃)₂, CH₃ and Br by at most 0.001 eV (0.1% of their binding).", "method": "Plane-wave PAW DFT in our DFT code. rev-vdW-DF2 made the structures and vibrations, from starts that learned potentials proposed, and r²SCAN+rVV10, optB88-vdW and RPBE are single points on those structures. optB88-vdW is close kin to rev-vdW-DF2, so their agreement shows little, and RPBE has no dispersion, so it binds large fragments too weakly. A star marks what is adsorbed. Each fragment is alone in its cell on a clean face, where a film that grows is crowded and rough. Energies are electronic, with no zero-point energy unless they say so. The slab is Sc32Si32, with its lowest 32 atoms held, in a cell of 1.16 nm² by 25 Å, with a dipole correction. Its k-mesh is 2×2 shifted for structures and 3×3 for energies, which are extrapolated from a Gaussian smearing of 0.2 eV. Each energy had a search for lower electronic states. rev-vdW-DF2's also tested for a magnet, and the other methods have spin only where it found one. Wavenumbers are with the slab held still, so by the reduced mass the stretch of a bond to one of its atoms is too low, by up to about half where that atom is much the lighter. Reactants and products are each at their lowest found, and apart, from runs that aren't among those timed here. Atoms count as bonded within 1.22 times the sum of their covalent radii plus 0.1 Å, and hollows of different stacking aren't told apart.", "search": "The learned potential PET-MAD began 18 scans and 40 guesses with the bonds half made, and refined the lowest, which it also tried at 24 other places. Another learned potential climbed from 32 copies of the lowest tops. DFT tried 1 of the lowest paths, and a lower one may exist. Moves between sites and conformers are taken to be faster than the step. One calculator jumped between all these structures, which is the likely cause of any warning on its trajectory's energy.", "known_errors": ["Against 15 barriers of small molecules on Ru, Rh, Ir and NiAl, derived from measurements (three are those of functionals that match molecular beams, one of them RPBE), the mean absolute error was 0.41 eV (46% of the mean size) in rev-vdW-DF2, 0.50 (55%) in r²SCAN+rVV10, 0.35 (39%) in optB88-vdW and 0.16 (18%) in RPBE. On average rev-vdW-DF2 put the 7 from the gas 0.56 eV (77%) too low, the 5 splittings on the surface 0.29 eV (31%) too low and the 3 recombinations 0.28 eV (22%) too high. In rev-vdW-DF2, 29 differences between them of over 0.2 eV (0.87 on average) were 58% off, and 86% had the right sign. So rev-vdW-DF2 missed our pass mark (0.2 eV and 25%, with differences under 50% off and 85% right in sign). RPBE met it. Trends between faces are barely tested. No measured case had a halogen, a precursor or a large ligand, or was on Mo or a silicide.", "A random 162 steps were searched again on PET-MAD alone, about three times as hard and from another seed. In rev-vdW-DF2 its top was over 0.1 eV lower (about 14% of a typical barrier) in 24, and that much higher in 11. Only 10 of the lower ones were converged saddles that lead to the products, and those were at most 0.5 eV lower.", "As a test of the program alone, VASP made r²SCAN+rVV10 single points on the same structures for 1099 steps of smaller fragments without spin. Its barriers differed from our DFT code's by a mean 0.004 eV (0.6% of their mean size), and by at most 0.03."], "outcome": "The top is a saddle that was converged on DFT's forces, with a negative curvature along its mode. DFT relaxations from its two sides gave the structures before and after it. Those could stop at 0.05 eV/Å, so either may be a shelf and no true minimum. The Si–I distance is already 3.23 Å in the minimum before this saddle, as such a bond is stretched in the reactant too.", "top_above_the_reactants_eV": {"rev-vdW-DF2": 0.14, "r²SCAN+rVV10": 0.11, "optB88-vdW": 0.12, "RPBE": 0.12, "range": "0.03 eV, 24% of their mean size (0.03 eV without RPBE)"}, "reaction_energy_eV": {"rev-vdW-DF2": -0.73, "r²SCAN+rVV10": -0.85, "optB88-vdW": -0.74, "RPBE": -0.84, "range": "0.12 eV, 15% of their mean size (0.12 eV without RPBE)", "signs": "agree"}, "rates": {"about": "By transition-state theory, at kT/h over the highest in free energy of the top and the two sides, with no tunnelling, diffusion or count of equivalent paths. Where two fragments meet, a constant is per site, and is to be multiplied by both coverages. The adsorbate's atoms vibrate harmonically on a rigid slab, with imaginary modes and those under 50 cm⁻¹ raised to that, which understates the entropy of what is loosely bound.", "°C": [200, 300, 400], "forward": {"rev-vdW-DF2_zero_point_change_to_the_top_eV": -0.01, "rev-vdW-DF2_prefactor_over_the_top_at_300_°C_per_s": "7.7e+12", "log10_rate_constant_per_s": {"rev-vdW-DF2": [11.5, 11.8, 12.0], "r²SCAN+rVV10": [11.8, 12.0, 12.2], "optB88-vdW": [11.7, 11.9, 12.1], "RPBE": [11.7, 12.0, 12.1], "range": [0.3, 0.2, 0.2], "range_without_RPBE": [0.3, 0.2, 0.2]}}, "backward": {"rev-vdW-DF2_zero_point_change_to_the_top_eV": 0.04, "rev-vdW-DF2_prefactor_over_the_top_at_300_°C_per_s": "1.3e+13", "log10_rate_constant_per_s": {"rev-vdW-DF2": [3.3, 5.1, 6.3], "r²SCAN+rVV10": [2.4, 4.3, 5.6], "optB88-vdW": [3.5, 5.2, 6.4], "RPBE": [2.4, 4.3, 5.6], "range": [1.1, 0.9, 0.8], "range_without_RPBE": [1.1, 0.9, 0.8]}}}, "in_rev-vdW-DF2": {"apart": {"SiH2I*": "Si to 2 Sc and 1 Si; H to 1 Sc; I to 2 Sc", "I*": "I to 2 Sc", "SiH2*": "Si to 4 Sc and 1 Si; H to 2 Sc (×2)"}, "along_the_path": {"before": {"eV_against_the_top_on_the_structures_mesh": -0.14, "parting_Si1–I4_Å": 3.23, "bonded": "Si to 2 Sc and 1 Si; H to 1 Sc; I to 2 Sc"}, "top": {"eV_against_the_top_on_the_structures_mesh": 0.0, "parting_Si1–I4_Å": 3.37, "bonded": "Si to 2 Sc and 1 Si; H to 1 Sc; I to 2 Sc"}, "after": {"eV_against_the_top_on_the_structures_mesh": -0.27, "parting_Si1–I4_Å": 3.86, "bonded": "Si to 2 Sc and 1 Si; H to 1 Sc; I to 2 Sc"}}, "at_the_top": {"bonds_to_the_slab_Å": {"Si1–Si(s)": [2.46], "Si1–Sc(s)": [2.72, 3.01], "H3–Sc(s)": [2.07], "I4–Sc(s)": [2.99, 3.17]}, "own_bonds_Å": {"Si1–H2": 1.51, "Si1–H3": 1.6}, "bader_charge_e": -1.2, "bader_charges_e": {"Si1": 0.82, "H2": -0.64, "H3": -0.69, "I4": -0.68}, "work_function_eV": {"clean": 2.93, "with_it": 3.73}, "d_band_centre_of_the_bonded_atoms_when_clean_eV": 1.38, "largest_move_of_a_slab_atom_Å": 0.19, "wavenumbers_cm-1": "246i 35 46 91 152 192 231 393 834 897 1601 2054", "structure_Å": "Si1 0.00 0.00 1.82; H2 -0.52 -1.23 2.52; H3 -1.47 0.55 1.52; I4 2.39 -2.24 2.62; Si(s) 0.34 -0.63 -0.54; Sc(s) 0.12 2.09 0.08; Sc(s) -2.35 -0.58 0.03; Sc(s) 3.05 -0.68 0.15; Sc(s) 0.68 -3.27 0.16"}}, "run_times": ["a search for a fragment's poses with the learned potential PET-MAD (68 atoms): 293 s on 16 vCPUs (Intel Xeon).", "a search for a step's saddles with the learned potential PET-MAD (68 atoms): 326 s on 16 vCPUs (Intel Xeon).", "rev-vdW-DF2 search for a saddle and its ends in our DFT code, with the learned potential PET-MAD choosing the steps, 3 runs (68 atoms): 227 to 847 s each on 16 vCPUs (AMD EPYC, Intel Xeon).", "rev-vdW-DF2 relaxation of a slab in our DFT code (64 atoms): 66 s on 16 vCPUs (Intel Xeon).", "rev-vdW-DF2 single point on a slab in our DFT code, with a search for lower electronic states, 3 runs (64 to 68 atoms): 26 to 725 s each on 16 vCPUs (AMD EPYC, Intel Xeon).", "r²SCAN+rVV10 single point on a slab in our DFT code, with a search for lower electronic states, 2 runs (64 to 68 atoms): 98 to 99 s each on 16 vCPUs (AMD EPYC).", "optB88-vdW single point on a slab in our DFT code, with a search for lower electronic states, 2 runs (64 to 68 atoms): 34 to 70 s each on 16 vCPUs (AMD EPYC, Intel Xeon).", "RPBE single point on a slab in our DFT code, with a search for lower electronic states, 2 runs (64 to 68 atoms): 48 to 57 s each on 16 vCPUs (Intel Xeon).", "searches for saddles and their ends with a learned potential, and not DFT (68 atoms): 12 s on one shared H100.", "rev-vdW-DF2 force constants of an adsorbate by finite differences in our DFT code (68 atoms): 394 s on 16 vCPUs (AMD EPYC)."]}